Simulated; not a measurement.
{"property": "formation energy and charge levels of a defect in a 2D semiconductor or insulator", "host": "monolayer GaS (GaSe type)", "formula": "GaS", "defect": "an adatom of Ti", "symbol": "Ti_ad", "series": ["Adatoms on monolayer GaS, with what is put in changing", "Monolayers with Ti as an adatom, with the host changing"], "method": "Plane-wave PAW DFT in our DFT code, on a free-standing monolayer that repeats only in its plane, with no symmetry and no vibrations. r²SCAN+rVV10 made 126 rough relaxations in a cell of 48 sites at one k-point, from different sites, remade bonds, random moves and net spins, and from the lowest neutral shapes among 120 relaxations in the learned potential PET-MAD and in another. r²SCAN+rVV10 relaxed the lowest few at each charge in the main cell of 144 sites at Γ, and HSE06, which has no dispersion here, relaxed the lowest few of those, and each charge's shape at the next. r²SCAN+rVV10 also tried HSE06's lowest. rev-vdW-DF2 relaxed only r²SCAN+rVV10's lowest, or failing that HSE06's. Each of these three functionals has its own lattice, which is held. Forces were brought under 0.025 eV/Å. The charges from −2 to +2 were tried. The screened hybrid is a single point on HSE06's structure. It is r²SCAN with a share of exact exchange that follows the sheet's calculated screening, from 15% at short range to 100% at long range. Spin–orbit coupling is only in the values that name it, which are single points with any moment along the normal. Each listed charge's lowest state in the main cell was tested by our DFT code's search for lower electronic states. A charged cell is corrected to a lone defect by our own form of the dielectric-slab correction (after Komsa and others, Phys. Rev. X 4, 031044), with r²SCAN+rVV10's static polarisabilities and the far atoms' potentials.", "lab_check_and_known_error": "This kind missed its lab check for levels, sites and ionisation energies, and passed it for the type of doping. The levels were measured by tunnelling in Mo and W dichalcogenides on substrates, while these sheets are free, and are themselves uncertain by 0.1 to 0.35 eV. With spin–orbit shifts added, HSE06's one-electron levels missed 21 measured depths by 0.30 eV on average (14% of the gap, against a mark of 10%), mostly by being shallower, and ordered 87% of clearly different pairs rightly. Its charge transition levels missed 12 by 0.29 eV (15%), the screened hybrid's by 0.27 (14%), and both ordered only 55% rightly. HSE06 had the measured type of doping in 24 of 26 cases, and the site, shape or spin in 10 of 14, some of them measured on thicker crystals, and two hosts' ionisation energies missed by 3% on average. Before doubtful measurements were set aside those were 25 of 29, 10 of 15 and, for three hosts, 6%. No formation energy was checked against a measurement. In r²SCAN+rVV10, and mostly in Mo and W dichalcogenides, a cell about twice as large moved formation energies and levels by 0.02 eV on average (under 1% of the mean energy or gap), though a shallow carrier's can move by 0.2. In that functional VASP repeated 49 formation energies to 0.02 eV on average (0.7% of their mean size), and 99 levels to under 0.01 eV (0.3% of the gap). In 59 cases from across this kind, a search with three times the starts found an HSE06 state that was over 0.1 eV lower (4% of a typical gap) at 10 of 195 charges, by up to 0.85 eV, though at none in a Mo or W dichalcogenide.", "definitions": "A defect counts as named while its guests stay near their sites and no other atom leaves its own by most of a bond. Other defects of the same atoms, such as swaps, weren't searched in full. Charge transition levels are thermodynamic, between the lowest shapes and spins found at each charge, and include the weakly screened energy of charging a sheet in vacuum. Of the band gaps, only the screened hybrid's and G₀W₀'s have that energy too, so a level just beyond another method's edge (a negative depth) can be inside a free sheet's gap. The screened hybrid's depths can be a few tenths of an eV too large, as its gap is mostly wider than G₀W₀'s and lacks spin–orbit coupling. A substrate or a dielectric would narrow the gap, and make donors and acceptors shallower. A carrier spreads over the cell if its mean weight on the outer half of the atoms is over 60% of that on all. A charge that is only such a carrier isn't counted, and a method that doesn't hold a charge has no value for its levels. A defect that is positive at mid-gap acts as a donor, and one that is negative as an acceptor, while a neutral one may still be a deep trap. There two charges are given where a level lies within 0.1 eV, and a neutral defect's spread carrier counts as given up. The screening length is 2π times the in-plane polarisability. One-electron levels are Kohn–Sham eigenvalues above that method's valence band, aligned by the far atoms with no charge correction. They're among the ten bands on either side of the last filled one, less those that spread over the cell. Without spin or spin–orbit coupling each holds two electrons. HSE06's solid reservoirs have r²SCAN+rVV10's cells, which are scaled to its own minimum unless they hold layers, chains or molecules. In a limit that is rich in one of the host's elements, the monolayer sets the other's, and no further compound is considered. A method in which the monolayer is unstable against its elements has no such limits. Heights count from the bent sheet, and nearest atoms are in Å from the defect's middle, with z along the normal. Moments are Hirshfeld's. A small v is a vacancy.", "notes": ["Ti_ad(-1) is counted, in r²SCAN+rVV10 and the runs that start from it, with another shape. There: One Ga lies 0.11 Å inwards and 1.04 Å sideways from a site of Ga, with 2 S at 2.37 Å, 2 Ga at 2.45 and 2.64 Å and 1 Ti at 2.92 Å. From it, that site's other neighbours are 1 S at 3.30 Å. One Ti lies 0.43 Å beyond the sheet's outer plane of atoms, in line with a site of Ga along the normal, with 2 Ga at 2.33 and 2.92 Å and 3 S at 2.38, 2.40 and 2.42 Å. Of the host's atoms, these have drawn apart: Ga–S from 2.33 to 3.26 Å, Ga–S from 2.33 to 3.44 Å and Ga–S from 2.33 to 3.60 Å.", "Ti_ad(-2) fits the model of its charge poorly, so its correction is less sure."], "host_values": {"lattice_constants_Å": {"HSE06": [3.598], "r²SCAN+rVV10": [3.577], "rev-vdW-DF2": [3.61]}, "bonds_in_HSE06_Å": {"Ga–S": [2.33], "Ga–Ga": [2.46]}, "band_gap_eV": {"HSE06": 3.24, "screened hybrid": 4.29, "r²SCAN+rVV10": 2.81, "rev-vdW-DF2": 2.43, "r²SCAN+rVV10 with spin–orbit coupling": 2.8, "G₀W₀ from r²SCAN, on HSE06's structure": 4.25}, "valence_band_from_the_vacuum_eV": {"HSE06": -6.78, "screened hybrid": -7.34, "r²SCAN+rVV10": -6.49, "rev-vdW-DF2": -6.45, "r²SCAN+rVV10 with spin–orbit coupling": -6.49}, "static_screening_length_in_r²SCAN+rVV10_Å": 32.8, "carriers_trapped_by_the_perfect_sheet": {"about": "In the same cells and methods, the sheet with no defect was searched for a pair of holes or of electrons that traps itself, from joined atoms and broken bonds, and in HSE06 for a single carrier, from a few distortions. A positive depth means that they are lower trapped than in the band, and a negative one that the state is metastable. No barrier to trapping was calculated, and none of this was checked against a measurement.", "states": [{"carriers": "two electrons", "structure_in_HSE06": "Of the host's atoms, these have drawn together: Ga–Ga from 4.36 to 2.71 Å. Of the host's atoms, these have drawn apart: Ga–S from 2.33 to 3.26 Å and Ga–S from 2.33 to 3.27 Å.", "transition": "(0/-2)", "below_the_conduction_band_eV": {"HSE06": -0.64, "screened hybrid": -0.13, "r²SCAN+rVV10": -0.77}}, {"carriers": "a hole", "structure_in_HSE06": "No bond is made or broken. The largest moment is 0.12 μB, on Ga.", "transition": "(+1/0)", "above_the_valence_band_eV": {"HSE06": -0.27, "screened hybrid": 0.25}}, {"carriers": "two holes", "structure_in_HSE06": "Of the host's atoms, these have drawn apart: Ga–Ga from 2.46 to 4.32 Å.", "transition": "(+2/0)", "above_the_valence_band_eV": {"HSE06": -0.43, "screened hybrid": 0.01, "r²SCAN+rVV10": -0.83}}]}, "formation_energy_eV_per_formula_unit": {"HSE06": -1.55, "r²SCAN+rVV10": -1.46, "rev-vdW-DF2": -1.28}}, "formation_energy_when_neutral_eV": {"caution": "Some of these results are doubtful; see the notes after them.", "from hcp Ti": {"HSE06": 2.09, "r²SCAN+rVV10": 2.18, "rev-vdW-DF2": 1.93}, "notes_on_the_results": {"caution": ["In HSE06 the neutral adatom has moved one of the sheet's atoms 1.6 Å off its site, so this isn't a plain adatom's value."]}}, "energy_released_as_the_free_neutral_atom_joins_the_sheet_eV": {"HSE06": 2.0, "r²SCAN+rVV10": 2.7, "rev-vdW-DF2": 3.47}, "charge_with_the_Fermi_level_at_mid_gap": {"HSE06": "+1 or 0", "screened hybrid": "+1", "r²SCAN+rVV10": "0", "rev-vdW-DF2": "0"}, "charges_stable_within_the_gap": {"HSE06": [2, 1, 0, -1], "screened hybrid": [2, 1, 0, -1, -2]}, "charge_transition_levels": [{"transition": "(+2/+1)", "from_the_vacuum_eV": {"HSE06": -6.12, "screened hybrid": -6.24, "r²SCAN+rVV10": -6.28, "rev-vdW-DF2": -6.4, "r²SCAN+rVV10 with spin–orbit coupling": -6.28}, "above_the_valence_band_eV": {"HSE06": 0.66, "screened hybrid": 1.1, "r²SCAN+rVV10": 0.22, "rev-vdW-DF2": 0.05, "r²SCAN+rVV10 with spin–orbit coupling": 0.21}, "below_the_conduction_band_eV": {"HSE06": 2.58, "screened hybrid": 3.2, "r²SCAN+rVV10": 2.59, "rev-vdW-DF2": 2.38, "r²SCAN+rVV10 with spin–orbit coupling": 2.59}}, {"transition": "(+1/0)", "caution": "Some of these results are doubtful; see the notes after them.", "from_the_vacuum_eV": {"HSE06": -5.13, "screened hybrid": -5.06, "r²SCAN+rVV10": -5.49, "rev-vdW-DF2": -6.17, "r²SCAN+rVV10 with spin–orbit coupling": -5.49}, "above_the_valence_band_eV": {"HSE06": 1.65, "screened hybrid": 2.27, "r²SCAN+rVV10": 1.0, "rev-vdW-DF2": 0.28, "r²SCAN+rVV10 with spin–orbit coupling": 1.0}, "below_the_conduction_band_eV": {"HSE06": 1.59, "screened hybrid": 2.02, "r²SCAN+rVV10": 1.81, "rev-vdW-DF2": 2.15, "r²SCAN+rVV10 with spin–orbit coupling": 1.81}, "notes_on_the_results": {"caution": ["In HSE06 the neutral adatom has moved one of the sheet's atoms 1.6 Å off its site, so this level may join two forms."]}}, {"transition": "(0/-1)", "caution": "Some of these results are doubtful; see the notes after them.", "from_the_vacuum_eV": {"HSE06": -3.86, "screened hybrid": -3.91, "r²SCAN+rVV10": -3.76, "rev-vdW-DF2": -3.91, "r²SCAN+rVV10 with spin–orbit coupling": -3.76}, "above_the_valence_band_eV": {"HSE06": 2.91, "screened hybrid": 3.42, "r²SCAN+rVV10": 2.74, "rev-vdW-DF2": 2.54, "r²SCAN+rVV10 with spin–orbit coupling": 2.73}, "below_the_conduction_band_eV": {"HSE06": 0.33, "screened hybrid": 0.87, "r²SCAN+rVV10": 0.07, "rev-vdW-DF2": -0.11, "r²SCAN+rVV10 with spin–orbit coupling": 0.07}, "notes_on_the_results": {"caution": ["In HSE06 the neutral adatom has moved one of the sheet's atoms 1.6 Å off its site, so this level may join two forms. At the charge -1, r²SCAN+rVV10 has another shape or spin than HSE06, and rev-vdW-DF2 starts from that. At the charge -1 the same atoms were 0.2 eV lower as another defect, in HSE06, which isn't counted."]}}, {"transition": "(-1/-2)", "caution": "Some of these results are doubtful; see the notes after them.", "from_the_vacuum_eV": {"HSE06": -3.35, "screened hybrid": -3.34, "r²SCAN+rVV10": -3.5, "rev-vdW-DF2": -3.73, "r²SCAN+rVV10 with spin–orbit coupling": -3.5}, "above_the_valence_band_eV": {"HSE06": 3.43, "screened hybrid": 3.99, "r²SCAN+rVV10": 3.0, "rev-vdW-DF2": 2.72, "r²SCAN+rVV10 with spin–orbit coupling": 2.99}, "below_the_conduction_band_eV": {"HSE06": -0.19, "screened hybrid": 0.3, "r²SCAN+rVV10": -0.19, "rev-vdW-DF2": -0.29, "r²SCAN+rVV10 with spin–orbit coupling": -0.19}, "notes_on_the_results": {"caution": ["At the charge -1, r²SCAN+rVV10 has another shape or spin than HSE06, and rev-vdW-DF2 starts from that. At the charge -1 the same atoms were 0.2 eV lower as another defect, in HSE06, which isn't counted. At the charge -2 the same atoms were 0.2 eV lower as another defect, in r²SCAN+rVV10's rough search, which isn't counted."]}}], "agreement_of_the_methods": "HSE06, r²SCAN+rVV10 and rev-vdW-DF2 agree on the sign of the formation energy from the elements, and span 0.25 eV, or 11% of the largest. HSE06, screened hybrid, r²SCAN+rVV10 and rev-vdW-DF2 disagree on its charge at mid-gap, though a level lies close to there. From the vacuum, the 4 functionals' (+2/+1) levels span 0.28 eV, or 9% of HSE06's gap. From the vacuum, the 4 functionals' (+1/0) levels span 1.11 eV, or 34% of HSE06's gap. From the vacuum, the 4 functionals' (0/-1) levels span 0.15 eV, or 5% of HSE06's gap. From the vacuum, the 4 functionals' (-1/-2) levels span 0.39 eV, or 12% of HSE06's gap.", "states": [{"charge": 2, "method": "HSE06", "net_spin_μB": 2, "structure": "One Ti lies 1.42 Å beyond the sheet's outer plane of atoms, in a hollow, with 3 S at 2.48 Å and 3 Ga at 3.37 Å.", "largest_moments_μB": ["Ti 1.85"], "Bader_charges_e": ["Ti +1.44"], "one_electron_levels_in_the_gap_eV": {"HSE06": ["2.32: up, empty, 75% on Ti, 14% on S, 12% on Ga", "2.65 (×2): up, empty, 64% on Ti, 18% on S, 18% on Ga", "2.87: up, empty, 44% on Ti, 29% on Ga, 27% on S", "2.99 (×2): up, empty, 61% on Ga, 37% on S", "2.85: down, empty, 37% on Ti, 36% on Ga, 26% on S", "2.98 (×2): down, empty, 61% on Ga, 37% on S", "3.14 (×3): down, empty, 40% on Ga, 30% on Ti, 30% on S", "3.22: down, empty, 43% on Ga, 32% on S, 25% on Ti"], "r²SCAN+rVV10 with spin–orbit coupling": ["0.05 (×2): filled", "1.47: empty", "1.84 (×2): empty", "2.19: empty", "2.42 (×3): empty", "2.54 (×4): empty", "2.67: empty", "2.78 (×2): empty"]}, "charge_correction_eV": 3.45, "nearest_atoms": ["Ti 0.00 0.00 3.63", "S -1.75 1.00 2.18", "S 1.76 1.00 2.18", "S 0.00 -2.04 2.20", "Ga 0.00 2.16 1.05", "Ga -1.88 -1.11 1.06", "Ga 1.89 -1.11 1.06"], "next_states_found": [{"higher_by_eV": {"HSE06": 0.06}, "net_spin_μB": 2, "structure": "One Ti lies 1.49 Å beyond the sheet's outer plane of atoms, in line with a site of Ga along the normal, with 3 S at 2.49 Å and 1 Ga at 2.85 Å."}]}, {"charge": 1, "method": "HSE06", "net_spin_μB": 3, "structure": "One Ti lies 1.47 Å beyond the sheet's outer plane of atoms, in line with a site of Ga along the normal, with 3 S at 2.54 Å and 1 Ga at 2.71 Å.", "largest_moments_μB": ["Ti 2.42", "S 0.10", "S 0.10", "S 0.10", "Ga 0.08"], "Bader_charges_e": ["Ti +1.06"], "one_electron_levels_in_the_gap_eV": {"HSE06": ["1.35 (×2): up, filled, 80% on Ti, 12% on S, 8% on Ga", "1.42: up, filled, 72% on Ti, 20% on S, 8% on Ga", "3.14: up, empty, 54% on Ga, 35% on S, 11% on Ti"], "r²SCAN+rVV10 with spin–orbit coupling": ["1.45: filled", "1.51 (×2): filled", "2.68 (×3): empty"]}, "charge_correction_eV": 0.91, "nearest_atoms": ["Ti 0.00 0.00 3.71", "S 0.00 2.06 2.22", "S -1.79 -1.03 2.22", "S 1.79 -1.03 2.22", "Ga 0.00 0.00 1.00"], "next_states_found": [{"higher_by_eV": {"HSE06": 0.19}, "net_spin_μB": 3, "structure": "One Ti lies 1.64 Å beyond the sheet's outer plane of atoms, in a hollow, with 3 S at 2.61 Å."}, {"higher_by_eV": {"HSE06": 0.22}, "net_spin_μB": 1, "structure": "One Ti lies 0.95 Å beyond the sheet's outer plane of atoms, in line with a site of Ga along the normal, with 3 S at 2.36 and 2.44 (×2) Å and 1 Ga at 2.42 Å. Of the host's atoms, these have drawn apart: Ga–S from 2.33 to 3.28 Å."}]}, {"charge": 0, "method": "HSE06", "net_spin_μB": 0, "structure": "One S lies 1.49 Å outwards and 0.65 Å sideways from a site of S, with 1 Ti at 2.17 Å and 1 Ga at 2.40 Å. From it, that site's other neighbours are 2 Ga at 3.63 Å. One Ti lies 0.53 Å outwards and 1.27 Å sideways from a site of S, with 3 S at 2.17 and 2.56 (×2) Å and 4 Ga at 2.54 (×2), 3.21 and 3.35 Å.", "Bader_charges_e": ["S -0.90", "Ti +1.39"], "one_electron_levels_in_the_gap_eV": {"HSE06": ["0.06 (×2): filled, 64% on S, 36% on Ga", "0.55: filled, 44% on Ga, 38% on S, 19% on Ti", "0.67: filled, 44% on Ti, 32% on Ga, 24% on S", "2.96: empty, 36% on Ga, 35% on Ti, 29% on S", "3.21: empty, 42% on Ga, 35% on S, 23% on Ti"], "r²SCAN+rVV10 with spin–orbit coupling": ["0.07 (×4): filled", "0.47 (×2): filled", "0.67 (×2): filled", "2.28 (×2): empty", "2.40 (×2): empty", "2.67 (×2): empty", "2.76 (×2): empty"]}, "nearest_atoms": ["S -0.74 0.43 3.81", "Ti 0.92 -0.53 2.79", "Ga -1.68 0.97 1.67", "Ga 1.46 1.22 1.03", "Ga -0.32 -1.88 1.03", "S 3.36 0.07 2.27", "S 1.62 -2.94 2.27", "Ga 3.45 -1.99 1.14", "S -1.94 3.26 2.34", "S -3.79 0.05 2.34", "S 1.65 3.22 2.26", "S -1.96 -3.04 2.26"], "next_states_found": [{"higher_by_eV": {"HSE06": 0.15}, "net_spin_μB": 2, "structure": "One S lies 0.70 Å outwards and 0.70 Å sideways from a site of S, with 2 Ga at 2.33 Å and 1 Ti at 2.42 Å. From it, that site's other neighbours are 1 Ga at 3.45 Å. One Ti lies 1.00 Å beyond the sheet's outer plane of atoms, with 3 S at 2.42 and 2.54 (×2) Å and 1 Ga at 2.45 Å. The sheet bends by 0.1 Å across the cell."}, {"higher_by_eV": {"HSE06": 1.07}, "net_spin_μB": 4, "structure": "One Ti lies 1.55 Å beyond the sheet's outer plane of atoms, in line with a site of Ga along the normal, with 3 S at 2.58 Å and 1 Ga at 2.74 Å."}]}, {"charge": -1, "method": "HSE06", "net_spin_μB": 1, "structure": "One Ti lies 0.53 Å beyond the sheet's outer plane of atoms, in line with a site of Ga along the normal, with 2 Ga at 2.36 and 3.03 Å and 3 S at 2.40, 2.42 and 2.50 Å. Of the host's atoms, these have drawn together: Ga–Ga from 3.60 to 2.60 Å. Of the host's atoms, these have drawn apart: Ga–S from 2.33 to 2.82 Å, Ga–S from 2.33 to 3.24 Å, Ga–S from 2.33 to 3.56 Å and Ga–S from 2.33 to 3.60 Å. The sheet bends by 0.2 Å across the cell.", "largest_moments_μB": ["Ti 1.02", "S 0.06"], "Bader_charges_e": ["Ti +1.37"], "one_electron_levels_in_the_gap_eV": {"HSE06": ["0.20: up, filled, 62% on S, 38% on Ga", "0.62: up, filled, 42% on Ga, 33% on S, 25% on Ti", "0.96: up, filled, 69% on Ti, 18% on S, 13% on Ga", "1.31: up, filled, 43% on Ga, 28% on S, 28% on Ti", "3.13: up, empty, 49% on Ga, 32% on S, 18% on Ti", "0.20: down, filled, 62% on S, 37% on Ga", "0.77: down, filled, 47% on Ga, 36% on S, 16% on Ti", "1.56: down, filled, 56% on Ga, 27% on S, 17% on Ti", "3.09: down, empty, 59% on Ga, 34% on S, 7% on Ti"], "r²SCAN+rVV10 with spin–orbit coupling": ["0.07 (×2): filled", "0.22 (×2): filled", "0.54: filled", "0.64: filled", "1.10: filled", "1.26: filled", "1.31: filled", "2.23: empty", "2.46: empty", "2.56: empty", "2.67: empty", "2.78: empty"]}, "charge_correction_eV": 0.73, "nearest_atoms": ["Ti 0.00 0.00 2.76", "Ga -0.42 -0.15 0.45", "S -0.04 2.39 2.97", "S 1.96 -1.42 2.78", "S -2.05 -1.39 2.39", "Ga -1.57 2.06 1.19", "Ga 1.59 2.93 1.41"], "next_states_found": [{"higher_by_eV": {"HSE06": 0.0}, "net_spin_μB": 1, "structure": "One Ga lies 0.09 Å inwards and 1.01 Å sideways from a site of Ga, with 2 S at 2.37 Å, 2 Ga at 2.48 and 2.65 Å and 1 Ti at 2.98 Å. From it, that site's other neighbours are 1 S at 3.33 Å. One Ti lies 0.48 Å beyond the sheet's outer plane of atoms, in line with a site of Ga along the normal, with 2 Ga at 2.35 and 2.98 Å and 3 S at 2.40, 2.42 and 2.46 Å. Of the host's atoms, these have drawn apart: Ga–S from 2.33 to 3.14 Å, Ga–S from 2.33 to 3.49 Å and Ga–S from 2.33 to 3.60 Å. The sheet bends by 0.1 Å across the cell."}, {"higher_by_eV": {"HSE06": 0.27}, "net_spin_μB": 3, "structure": "One Ga lies 0.80 Å inwards and 0.58 Å sideways from a site of Ga, with 1 Ga at 2.34 Å and 1 Ti at 2.42 Å. From it, that site's other neighbours are 2 S at 3.39 Å. One S lies 0.79 Å outwards and 0.68 Å sideways from a site of S, with 2 Ga at 2.35 Å and 1 Ti at 2.42 Å. One Ti lies 1.61 Å outwards and 0.35 Å sideways from a site of Ga, with 1 Ga at 2.42 Å and 3 S at 2.42 and 2.47 (×2) Å. Those two sites are 2.34 Å apart."}]}, {"charge": -2, "method": "HSE06", "net_spin_μB": 0, "structure": "One Ga lies 0.15 Å inwards and 1.19 Å sideways from a site of Ga, with 2 S at 2.39 Å, 2 Ga at 2.48 and 2.68 Å and 1 Ti at 2.81 Å. From it, that site's other neighbours are 1 S at 3.49 Å. One Ga lies 0.13 Å inwards and 1.05 Å sideways from a site of Ga, with 2 S at 2.34 and 2.40 Å, 2 Ga at 2.48 and 2.66 Å and 1 Ti at 2.93 Å. From it, that site's other neighbours are 1 S at 3.38 Å. One Ti lies 0.35 Å beyond the sheet's outer plane of atoms, in line with a site of Ga along the normal, with 3 Ga at 2.31, 2.81 and 2.93 Å and 3 S at 2.37, 2.41 and 2.44 Å. Those two sites are 6.23 Å apart, in one plane of atoms. Of the host's atoms, these have drawn apart: Ga–S from 2.33 to 3.33 Å, Ga–S from 2.33 to 3.57 Å and Ga–S from 2.33 to 3.65 Å. The sheet bends by 0.2 Å across the cell.", "Bader_charges_e": ["Ga +0.53", "Ga +0.58", "Ti +1.45"], "one_electron_levels_in_the_gap_eV": {"HSE06": ["0.07: filled, 64% on S, 36% on Ga", "0.18 (×2): filled, 64% on S, 36% on Ga", "0.57: filled, 46% on Ga, 33% on S, 20% on Ti", "0.98: filled, 48% on Ga, 36% on S, 16% on Ti", "1.42: filled, 45% on Ga, 30% on Ti, 25% on S"], "r²SCAN+rVV10 with spin–orbit coupling": ["0.07 (×2): filled", "0.18 (×2): filled", "0.21 (×2): filled", "0.57 (×2): filled", "0.90 (×2): filled", "1.35 (×2): filled", "2.59 (×2): empty", "2.68 (×2): empty"]}, "charge_correction_eV": 3.02, "nearest_atoms": ["Ga -0.17 2.04 1.02", "Ga 0.07 -2.21 1.03", "Ti 1.17 0.07 2.51", "S 1.28 -3.96 2.15", "S -2.26 2.03 2.19", "Ga 1.33 -0.02 0.21", "S -0.89 -1.14 2.88", "S -0.55 5.25 2.34", "S 1.34 2.41 2.83", "S -2.38 -4.14 2.35", "S 3.30 -1.10 2.68", "Ga -0.40 3.05 -1.24", "Ga -0.55 -2.90 -1.26", "Ga -2.33 -0.13 1.35", "Ga 3.15 -2.95 1.25", "Ga 2.93 3.10 1.28", "Ga 1.23 -6.09 1.21", "Ga -4.06 3.15 1.24", "Ga 1.18 6.26 1.33", "Ga -2.25 6.26 1.33", "Ga -2.38 -6.11 1.31", "Ga -4.11 -3.16 1.32"], "next_states_found": [{"higher_by_eV": {"HSE06": 0.23}, "net_spin_μB": 0, "structure": "One Ga lies 0.08 Å inwards and 0.98 Å sideways from a site of Ga, with 2 S at 2.37 Å, 3 Ga at 2.49, 2.76 and 2.92 Å and 1 Ti at 2.87 Å. From it, that site's other neighbours are 1 S at 3.31 Å. One Ga lies 0.08 Å inwards and 0.98 Å sideways from a site of Ga, with 2 S at 2.37 Å, 3 Ga at 2.49, 2.76 and 2.92 Å and 1 Ti at 2.87 Å. From it, that site's other neighbours are 1 S at 3.30 Å. One Ti lies 0.35 Å beyond the sheet's outer plane of atoms, in line with a site of Ga along the normal, with 3 Ga at 2.29 and 2.87 (×2) Å and 3 S at 2.37 and 2.44 (×2) Å. Those two sites are 3.60 Å apart, in one plane of atoms. Of the host's atoms, these have drawn apart: Ga–S from 2.33 to 3.41 Å (×2) and Ga–S from 2.33 to 3.67 Å. The sheet bends by 0.2 Å across the cell."}]}], "lowest_neutral_shapes_of_the_search": [{"method": "r²SCAN+rVV10, roughly, in the small cell", "above_the_lowest_eV": 0.0, "net_spin_μB": 0, "structure": "One S lies 1.62 Å outwards and 0.62 Å sideways from a site of S, with 1 Ti at 2.15 Å and 1 Ga at 2.51 Å. From it, that site's other neighbours are 2 Ga at 3.68 Å. One Ti lies 0.56 Å outwards and 1.21 Å sideways from a site of S, with 3 S at 2.15 and 2.55 (×2) Å and 3 Ga at 2.56 (×2) and 3.03 Å. Around a taken site of S, Ga–Ga has closed from 3.58 to 3.01 Å (×2)."}, {"method": "r²SCAN+rVV10, roughly, in the small cell", "above_the_lowest_eV": 0.51, "net_spin_μB": 2, "structure": "One Ti lies 0.56 Å beyond the sheet's outer plane of atoms, in line with a site of Ga along the normal, with 1 Ga at 2.34 Å and 3 S at 2.40 Å. Of the host's atoms, these have drawn apart: Ga–S from 2.33 to 3.29 Å, Ga–S from 2.33 to 3.30 Å and Ga–S from 2.33 to 3.31 Å."}, {"method": "r²SCAN+rVV10, roughly, in the small cell", "above_the_lowest_eV": 0.54, "net_spin_μB": 2, "structure": "One S lies 1.18 Å outwards and 0.69 Å sideways from a site of S, with 1 Ti at 2.26 Å and 1 Ga at 2.29 Å. From it, that site's other neighbours are 2 Ga at 3.33 Å. One Ti lies 0.83 Å beyond the sheet's outer plane of atoms, with 3 S at 2.26 and 2.55 (×2) Å and 3 Ga at 2.59 (×2) and 3.34 Å. Around a taken site of S, Ga–Ga has closed from 3.58 to 3.08 Å."}, {"method": "r²SCAN+rVV10, roughly, in the small cell", "above_the_lowest_eV": 0.69, "net_spin_μB": 0, "structure": "One Ti lies 0.51 Å beyond the sheet's outer plane of atoms, in line with a site of Ga along the normal, with 3 S at 2.32, 2.36 and 2.39 Å and 2 Ga at 2.35 and 3.23 Å. Of the host's atoms, these have drawn together: Ga–Ga from 3.58 to 2.67 Å. Of the host's atoms, these have drawn apart: Ga–S from 2.33 to 3.40 Å and Ga–S from 2.33 to 3.56 Å."}], "run_times": ["r²SCAN+rVV10 single point in our DFT code (48 atoms): 14 s on 4 vCPUs (AMD EPYC).", "r²SCAN+rVV10 rough relaxations of the search, up to eight in turn, in our DFT code, 27 runs (49 atoms): 68 to 5,379 s each on 4 vCPUs (AMD EPYC, Intel Xeon).", "relaxations with a learned potential, and not DFT (49 atoms): 4 s on one shared H100.", "relaxations with the learned potential PET-MAD, and not DFT (49 atoms): 199 s on 16 vCPUs (AMD EPYC).", "r²SCAN+rVV10 single point in our DFT code, 7 runs (144 to 145 atoms): 38 to 176 s each on 16 vCPUs (AMD EPYC, Intel Xeon).", "r²SCAN+rVV10 relaxation in our DFT code, 14 runs (145 atoms): 74 to 313 s each on 16 vCPUs (AMD EPYC, Intel Xeon).", "HSE06 single point in our DFT code (144 atoms): 14 s on one H200.", "HSE06 relaxation in our DFT code, 20 runs (145 atoms): 12 to 56 s each on one H200.", "HSE06 search for a lower electronic state in our DFT code, 5 runs (145 atoms): 39 to 48 s each on one H200.", "HSE06 search for a lower electronic state in our DFT code, 2 runs (145 atoms): 1,083 to 1,551 s each on 32 vCPUs (Intel Xeon).", "r²SCAN+rVV10 search for a lower electronic state in our DFT code, 6 runs (145 atoms): 180 to 345 s each on 16 vCPUs (AMD EPYC).", "screened hybrid single point in our DFT code (144 atoms): 35 s on one H200.", "screened hybrid single point with a search for a lower electronic state in our DFT code, 5 runs (145 atoms): 47 to 149 s each on one H200.", "rev-vdW-DF2 single point in our DFT code (144 atoms): 43 s on 16 vCPUs (AMD EPYC).", "rev-vdW-DF2 relaxation with a search for a lower electronic state in our DFT code, 5 runs (145 atoms): 61 to 593 s each on 16 vCPUs (AMD EPYC, Intel Xeon).", "r²SCAN+rVV10 spin–orbit single point in our DFT code (144 atoms): 12 s on one H200.", "r²SCAN+rVV10 spin–orbit single point with a search for a lower electronic state in our DFT code, 5 runs (145 atoms): 17 to 53 s each on one H200."]}